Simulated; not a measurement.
{"formula": "TlCuScCl6", "space_group": "C2", "property": "magnetic ground state among collinear orders", "method": {"name": "r²SCAN+U+rVV10 (U = 3 eV on Cu)", "program": "dft", "known_error": "It can choose the wrong order, or give one to a crystal that really has none, and on three antiferromagnets of divalent Cu in our tests, r²SCAN with a U made the strongest coupling 1.3 to 1.9 times the measured one. Its competing phases and elements may have used any of our builds. Put on one zero, their energies agreed within 0.13 meV per atom in nine of ten, but about one magnetic run in fifty ended in another state."}, "notes": ["The moments are spins alone, and a site's is that within a sphere whose radius is about 0.4 of its atom's shortest bond.", "A label such as Cl1 counts that element's sites, in the structure's order.", "The values with spin–orbit coupling rest on a further run, with no atom moved and the spins started along c. All the others leave it out.", "In our tests on five chlorides and bromides, the gap in r²SCAN with a U was up to 1.5 eV too narrow.", "Where Cu is beyond divalent, the gap and the moments can be false: r²SCAN with a U gave both to LaCuO₃, whose films are paramagnetic metals (Wang et al., arXiv:2504.07369, 2025)."], "caution": "Some of these results are doubtful; see the notes after them.", "values": {"magnetic_order": "antiferromagnetic", "kind_of_order_is_decided_in_this_method": true, "net_moment_μB_per_formula_unit": 0.0, "site_moments_μB": {"Cu": [0.59, -0.59], "Cl1": [0.08, -0.08], "Cl3": [0.07, -0.07]}, "with_spin_orbit": {"sizes_of_spin_moments_μB": {"Cu": 0.59}}, "without_it_on_the_same_k_points": {"sizes_of_spin_moments_μB": {"Cu": 0.59}}, "list_of_orders": [{"order": "the ground state's order (spins opposed in none of the Cu–Cu pairs at 6.29 Å and all at 6.84 Å)", "energy_meV_per_magnetic_atom": -1.4}, {"order": "spins opposed in half of the Cu–Cu pairs at 6.29 Å and none at 6.84 Å", "energy_meV_per_magnetic_atom": -1.1}, {"order": "spins opposed in all of the Cu–Cu pairs at 6.29 Å and all at 6.84 Å", "energy_meV_per_magnetic_atom": -0.7}, {"order": "parallel spins", "energy_meV_per_magnetic_atom": 0}]}, "structure": {"cell": {"a": 6.717, "b": 10.627, "c": 6.837, "beta": 94.98}, "sites": [["Tl", "2a", 0, 0, 0], ["Cu", "2b", 0, 0.3158, 0.5], ["Sc", "2b", 0, 0.6598, 0.5], ["Cl", "4c", 0.1178, 0.4722, 0.7104], ["Cl", "4c", 0.178, 0.7946, 0.7396], ["Cl", "4c", 0.1867, 0.1661, 0.6786]], "relaxed_in": "r²SCAN+U+rVV10 (U = 3 eV on Cu)", "starting_structure": "a calculated one from the Alexandria database"}, "ground_state": {"method": "r²SCAN+U+rVV10", "program": "dft", "energy_above_hull_meV_per_atom": 38}, "notes_on_the_results": {"notes": ["By their coarse meshes of k-points, the list's energies can be several meV off.", "Spins are parallel out to 6.72 Å, and opposed in all of the Cu–Cu pairs at 6.84 Å and in all at 9.07 Å. The spins form alternating (001) layers, 6.8 Å apart. With its spins parallel, the net moment is 1.00 μB per formula unit, which counts the spin outside the spheres too.", "This is the lowest state found from seven collinear starts. The list's distances and energies, per Cu, are from rougher runs with fewer k-points, on the structure relaxed from parallel spins. With the full k-points, and relaxed only where that promised a gain, this state lies 1.4 meV per Cu below parallel spins. Relaxing this order promised next to no gain, so its structure is the one to which the parallel start relaxed. The list leaves out further states, from +0.5 up.", "The electrons with a U may settle in several states, and this is the lowest that a search found in this cell."]}}